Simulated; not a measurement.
{"formula": "ZrRhIrGa", "space_group": "I-4m2", "property": "optical response and colour of a metal", "method": {"name": "r²SCAN", "program": "dft", "known_error": "In our tests on 21 metals, its reflectance near 633 nm missed the measured one by 4 percentage points in the median, but by 19 to 28 in copper, TiN and AuAl₂, and in an earlier test by 38 in VN."}, "notes": ["The spectrum is that of independent particles, without local fields or spin–orbit coupling. The free electrons' damping isn't calculated, but taken as 0.1 eV. The transitions between bands are smeared by 0.1 eV, and their lifetimes, which would smooth peaks and dips, are left out.", "A reflectance is a flat surface's at normal incidence, and the colour is that of its mirror reflection in daylight. They and ε are means over polarisations. The film is free-standing and has that mean ε, and the sunlight is AM1.5G. The sphere is far smaller than the wavelength, and a value for a range is a mean over photon energy.", "The lowest plasmon is taken as the first energy at which ε₁ rises through zero with an ε₂ under 2, or under 5 if that zero is sharp. The strongest peak of energy loss can lie far higher. Over 8 eV ε₁ often grazes zero, so the plasmon can be many eV wide, and another zero could have counted. Its energy hasn't been tested against measurement."], "caution": "Some of these results are doubtful; see the notes after them.", "values": {"unscreened_plasma_energy_of_free_electrons_eV": 5.12, "least_unscreened_plasma_energy_over_polarisations_eV": 2.06, "polarisation_of_plasmon_and_onset": "along c", "lowest_plasmon_eV": 15.47, "interband_onset_eV": null, "reflectance_percent": {"450 nm": 51, "550 nm": 50, "633 nm": 47, "650 nm": 48}, "permittivity_at_633_nm": {"ε1": 16, "ε2": 18}, "interband_ε2": {"0.5 eV": 7.5, "0.75 eV": 10, "1 eV": 12, "1.25 eV": 13, "1.5 eV": 14, "2 eV": 19, "3 eV": 19, "5 eV": 15}, "colour_CIELAB": {"L*": 75, "a*": -1, "b*": -1, "C*": 1}, "sunlight_absorbed_by_an_opaque_piece_percent": 44, "daylight_through_a_10_nm_film_percent": 19, "width_of_hyperbolic_range_eV": 1.26, "absorption_of_a_small_sphere_in_water_um2_per_um3": {"400 to 700 nm": 11, "700 to 1350 nm": 3.8}, "mean_interband_ε2_from_800_to_2500_nm": 11}, "structure": {"cell": {"a": 4.218, "c": 7.045}, "sites": [["Zr", "2a", 0, 0, 0], ["Rh", "2c", 0, 0.5, 0.25], ["Ir", "2d", 0, 0.5, 0.75], ["Ga", "2b", 0, 0, 0.5]], "relaxed_in": "r²SCAN", "starting_structure": "a calculated one from the Open Quantum Materials Database"}, "ground_state": {"method": "r²SCAN", "program": "dft", "energy_above_hull_meV_per_atom": 0, "magnetic_order": "none"}, "notes_on_the_results": {"notes": ["The free electrons' plasma energy is 5.12 eV (2.1 across c and 8.4 along c). The plasmon is given for light polarised along c, where the crystal conducts best. That polarisation's ε₁ first rises through zero at 1.94 eV, but with an ε₂ of 7.3 that is too damped to count as a plasmon. The lowest zero that is sharp, or has little loss, is the plasmon at 15.47 eV.", "Up to 8 eV, the mean ε₂ of the transitions between bands has local peaks of 24 at 2.3 eV and 17 at 4.3 eV. For light polarised along c, the ε₂ of the transitions between bands is already over 1 at 0.3 eV, the lowest energy that is looked at, so no onset is given. A clear window, in which it stays under 1 just above the plasmon, is looked for only where the plasmon lies under 5 eV.", "At 633 nm, by axis, ε is 23 + 24i across c and 0.45 + 7.5i along c. Depending on the polarisation, it reflects 53% across c and 36% along c, a contrast of 16 points by the unrounded values.", "Between 0.5 and 5 eV, a small sphere of it in water absorbs with its most prominent peak at 1.80 eV, where its cross-section for each volume is 13 μm² per μm³ and ε is −3.6 + 6.2i for the polarisation that absorbs most. By 5 eV that cross-section has risen further, to 36. The sphere's plasmon needs ε₁ near −3.5 and a small ε₂.", "From 0.46 eV to 1.72 eV the crystal is hyperbolic: ε₁ is negative for one polarisation and positive for another, and in both larger in size than ε₂. The loss matters least at 0.64 eV, where ε is 23 + 14i across c and −154 + 28i along c. Its lower end is set by the positive ε₁, and just beyond it ε is 12 + 13i across c. Its upper end is set by the negative ε₁, and just beyond it ε is −5.9 + 5.9i along c.", "Its free electrons move almost only along one direction. Such a metal often opens a gap by a Peierls distortion, which needs a larger cell or less symmetry than the relaxation allows."]}, "run_times": {"this_property": ["r²SCAN single point with independent-particle optics (4 atoms, 10×10×10 k-mesh, 65 bands, k·p interpolation between the k-points): 48 s on 4 vCPUs (AMD EPYC)."]}}